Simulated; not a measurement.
{"series": "Guests in place of Mo at 0.1 and 4.6 Å in tetragonal MoSi₂(110)", "what_changes": "the guest", "about": "These values are gathered from the members' own records, and the series may have further members that aren't given here. A pair of members is compared in the methods that have both. The methods disagree on it if two put it in opposite orders, each by more than any stated margin, and it's otherwise too close to tell if one is within that margin. Signs are counted likewise. A percentage is null where the mean size is within the margin. Agreement between methods doesn't show that they're right.", "quantities": [{"quantity": "the formation energy at the inner site, in eV", "methods_and_checks": ["Plane-wave PAW DFT in VASP 6.6.1, with its usual datasets at 450 eV. rev-vdW-DF2 made the structures, from the proposals of the learned potential PET-MAD. RPBE, BEEF-vdW and r²SCAN+rVV10 are single points on those, with all lengths scaled to each one's own lattice. The face is an ideal one, in a small cell with no other defect, and energies are electronic unless they say otherwise. The outer site is that element's outermost, and the inner one the deepest that was calculated on the same sublattice, each with its depth under the face's outermost atoms. B, C, N, O, P, S, the halogens, Ga, As, In and Sb are counted from their hydrides less H2, H from H2, Mn from its free atom, and the rest from their solids. Our check against measurements, mostly quoted ones, had only lone atoms in pure metals, with no halogen and only two on a lattice site. It added the interstitials' zero-point energies. For the deepest H's energy against the enthalpy of solution in the bulk, in 14 cases (H), rev-vdW-DF2 was off by a mean 0.11 eV (24% of their mean size), and by 21% in the changes between them, which met our mark. The first figure is 42% in RPBE, 52% in BEEF-vdW and 23% in r²SCAN+rVV10. For the face's state against the deepest, beside the enthalpy of segregation, in 15 cases (C, S, Si and H), rev-vdW-DF2 was off by a mean 0.29 eV (23% of their mean size), and by 56% in the changes between them, which missed our mark. The first figure is 25% in RPBE, 25% in BEEF-vdW and 30% in r²SCAN+rVV10. Those on a lattice site were off by 0.70 eV (50%) and 0.75 eV (79%), against measurements that we had marked beforehand as weak."], "members": [{"member": "H", "note": "At 0.1 Å the guest lies 2.1 Å off the site, at the side of the vacancy, whose own cost these energies include. At 4.6 Å the guest lies 1.4 Å off the site, at the side of the vacancy, whose own cost these energies include.", "rev-vdW-DF2": 4.13, "RPBE": 4.25, "BEEF-vdW": 4.54, "r²SCAN+rVV10": 4.6}, {"member": "B", "note": "At 0.1 Å the guest lies 0.9 Å off the site, beside or over the vacancy, rather than in it. At 4.6 Å the guest lies 1.3 Å off the site, beside or over the vacancy, rather than in it. The state at 2.3 Å isn't the lowest that was found. A structure with the guest over 2.4 Å from the site lies 0.45 eV lower, in rev-vdW-DF2 on the structures' mesh, and such structures weren't sought for themselves. The state at 4.6 Å isn't the lowest that was found. A structure with the guest over 2.4 Å from the site lies 0.50 eV lower, in rev-vdW-DF2 on the structures' mesh, and such structures weren't sought for themselves.", "rev-vdW-DF2": 4.1, "RPBE": 4.39, "BEEF-vdW": 4.52, "r²SCAN+rVV10": 4.75}, {"member": "N", "note": "At 0.1 Å the guest lies 1.4 Å off the site, beside or over the vacancy, rather than in it. At 4.6 Å the guest lies 1.3 Å off the site, beside or over the vacancy, rather than in it. The state at 0.1 Å isn't the lowest that was found. A structure with the guest over 2.4 Å from the site lies 1.36 eV lower, in rev-vdW-DF2 on the structures' mesh, and such structures weren't sought for themselves. The state at 2.3 Å isn't the lowest that was found. A structure with the guest over 2.4 Å from the site lies 1.27 eV lower, in rev-vdW-DF2 on the structures' mesh, and such structures weren't sought for themselves.", "rev-vdW-DF2": 4.86, "RPBE": 5.41, "BEEF-vdW": 5.3, "r²SCAN+rVV10": 5.45}, {"member": "O", "note": "At 4.6 Å the guest lies 1.3 Å off the site, beside or over the vacancy, rather than in it.", "rev-vdW-DF2": 3.71, "RPBE": 4.27, "BEEF-vdW": 4.16, "r²SCAN+rVV10": 4.14}, {"member": "F", "note": "At 4.6 Å the guest lies 1.2 Å off the site, beside or over the vacancy, rather than in it.", "rev-vdW-DF2": 4.28, "RPBE": 4.78, "BEEF-vdW": 4.72, "r²SCAN+rVV10": 4.68}, {"member": "Mg", "rev-vdW-DF2": 3.05, "RPBE": 3.18, "BEEF-vdW": 3.27, "r²SCAN+rVV10": 3.47}, {"member": "Al", "rev-vdW-DF2": 3.14, "RPBE": 3.17, "BEEF-vdW": 3.26, "r²SCAN+rVV10": 3.51}, {"member": "Si", "note": "The state at 2.3 Å isn't the lowest that was found. A structure with one of the film's atoms moved by over 1.5 Å lies 0.15 eV lower, in rev-vdW-DF2 on the structures' mesh, and such structures weren't sought for themselves.", "rev-vdW-DF2": 4.41, "RPBE": 4.46, "BEEF-vdW": 4.61, "r²SCAN+rVV10": 5.05}, {"member": "P", "note": "At 0.1 Å the guest lies 1.7 Å off the site, beside or over the vacancy, rather than in it. At 4.6 Å the guest lies 0.8 Å off the site, beside or over the vacancy, rather than in it. The state at 0.1 Å isn't the lowest that was found. A structure with the guest over 2.4 Å from the site lies 0.78 eV lower, in rev-vdW-DF2 on the structures' mesh, and such structures weren't sought for themselves. The state at 2.3 Å isn't the lowest that was found. A structure with one of the film's atoms moved by over 1.5 Å lies 0.37 eV lower, in rev-vdW-DF2 on the structures' mesh, and such structures weren't sought for themselves.", "rev-vdW-DF2": 4.15, "RPBE": 4.72, "BEEF-vdW": 4.57, "r²SCAN+rVV10": 5.03}, {"member": "S", "note": "At 0.1 Å the guest lies 1.8 Å off the site, beside or over the vacancy, rather than in it. At 4.6 Å the guest lies 0.9 Å off the site, beside or over the vacancy, rather than in it. The state at 0.1 Å isn't the lowest that was found. A structure with the guest over 2.4 Å from the site lies 1.12 eV lower, in rev-vdW-DF2 on the structures' mesh, and such structures weren't sought for themselves.", "rev-vdW-DF2": 4.57, "RPBE": 5.29, "BEEF-vdW": 5.12, "r²SCAN+rVV10": 5.45}, {"member": "Cl", "note": "At 4.6 Å the guest lies 0.9 Å off the site, beside or over the vacancy, rather than in it. The state at 2.3 Å has one of the film's atoms 1.4 Å off its site, so its energy includes that rearrangement. The state at 2.3 Å isn't the lowest that was found. A structure with one of the film's atoms moved by over 1.5 Å lies 1.55 eV lower, in rev-vdW-DF2 on the structures' mesh, and such structures weren't sought for themselves.", "rev-vdW-DF2": 6.56, "RPBE": 7.39, "BEEF-vdW": 7.26, "r²SCAN+rVV10": 7.54}, {"member": "Ti"}, {"member": "Ni", "rev-vdW-DF2": 2.1, "RPBE": 2.08, "BEEF-vdW": 2.16, "r²SCAN+rVV10": 2.44}, {"member": "Cu", "rev-vdW-DF2": 3.1, "RPBE": 3.1, "BEEF-vdW": 3.23, "r²SCAN+rVV10": 3.49}, {"member": "Zn", "rev-vdW-DF2": 3.62, "RPBE": 3.67, "BEEF-vdW": 3.8, "r²SCAN+rVV10": 4.03}, {"member": "Ga", "rev-vdW-DF2": 2.54, "RPBE": 2.93, "BEEF-vdW": 2.89, "r²SCAN+rVV10": 2.96}, {"member": "Ge", "note": "The state at 2.3 Å isn't the lowest that was found. A structure with one of the film's atoms moved by over 1.5 Å lies 0.06 eV lower, in rev-vdW-DF2 on the structures' mesh, and such structures weren't sought for themselves.", "rev-vdW-DF2": 4.8, "RPBE": 4.9, "BEEF-vdW": 5.08, "r²SCAN+rVV10": 5.5}, {"member": "As", "note": "At 0.1 Å the guest lies 1.8 Å off the site, beside or over the vacancy, rather than in it. The state at 0.1 Å isn't the lowest that was found. A structure with the guest over 2.4 Å from the site lies 0.60 eV lower, in rev-vdW-DF2 on the structures' mesh, and such structures weren't sought for themselves. The state at 2.3 Å isn't the lowest that was found. A structure with one of the film's atoms moved by over 1.5 Å lies 0.21 eV lower, in rev-vdW-DF2 on the structures' mesh, and such structures weren't sought for themselves.", "rev-vdW-DF2": 4.11, "RPBE": 4.71, "BEEF-vdW": 4.54, "r²SCAN+rVV10": 5.08}, {"member": "Br", "note": "At 4.6 Å the guest lies 0.9 Å off the site, beside or over the vacancy, rather than in it. The state at 2.3 Å has one of the film's atoms 1.4 Å off its site, so its energy includes that rearrangement. The state at 2.3 Å isn't the lowest that was found. A structure with one of the film's atoms moved by over 1.5 Å lies 1.21 eV lower, in rev-vdW-DF2 on the structures' mesh, and such structures weren't sought for themselves.", "rev-vdW-DF2": 6.97, "RPBE": 7.83, "BEEF-vdW": 7.74, "r²SCAN+rVV10": 8.18}, {"member": "Zr", "rev-vdW-DF2": 0.9}, {"member": "Nb", "RPBE": 0.2}, {"member": "Ru"}, {"member": "Pd", "rev-vdW-DF2": 1.99, "RPBE": 2.06, "BEEF-vdW": 2.21, "r²SCAN+rVV10": 2.36}, {"member": "In", "note": "At 0.1 Å the guest lies 1.2 Å off the site, beside or over the vacancy, rather than in it.", "rev-vdW-DF2": 2.84, "RPBE": 3.41, "BEEF-vdW": 3.25, "r²SCAN+rVV10": 3.36}, {"member": "Sn", "note": "At 0.1 Å the guest lies 2.0 Å off the site, beside or over the vacancy, rather than in it.", "rev-vdW-DF2": 5.44, "RPBE": 5.62, "BEEF-vdW": 5.75, "r²SCAN+rVV10": 6.08}, {"member": "I", "note": "At 0.1 Å the guest lies 2.0 Å off the site, beside or over the vacancy, rather than in it. The state at 0.1 Å isn't the lowest that was found. A structure with the guest over 2.4 Å from the site lies 0.31 eV lower, in rev-vdW-DF2 on the structures' mesh, and such structures weren't sought for themselves. The state at 2.3 Å has one of the film's atoms 1.4 Å off its site, so its energy includes that rearrangement. The state at 2.3 Å isn't the lowest that was found. A structure with one of the film's atoms moved by over 1.5 Å lies 1.95 eV lower, in rev-vdW-DF2 on the structures' mesh, and such structures weren't sought for themselves.", "rev-vdW-DF2": 7.58, "RPBE": 8.43, "BEEF-vdW": 8.28, "r²SCAN+rVV10": 8.87}, {"member": "Hf"}, {"member": "Ta"}, {"member": "W"}, {"member": "Pt", "rev-vdW-DF2": 1.8, "RPBE": 1.85, "BEEF-vdW": 1.99, "r²SCAN+rVV10": 2.12}]}, {"quantity": "the energy at the outer site over that at the inner, in eV", "methods_and_checks": ["Plane-wave PAW DFT in VASP 6.6.1, with its usual datasets at 450 eV. rev-vdW-DF2 made the structures, from the proposals of the learned potential PET-MAD. RPBE, BEEF-vdW and r²SCAN+rVV10 are single points on those, with all lengths scaled to each one's own lattice. The face is an ideal one, in a small cell with no other defect, and energies are electronic unless they say otherwise. The outer site is that element's outermost, and the inner one the deepest that was calculated on the same sublattice, each with its depth under the face's outermost atoms. B, C, N, O, P, S, the halogens, Ga, As, In and Sb are counted from their hydrides less H2, H from H2, Mn from its free atom, and the rest from their solids. Our check against measurements, mostly quoted ones, had only lone atoms in pure metals, with no halogen and only two on a lattice site. It added the interstitials' zero-point energies. For the deepest H's energy against the enthalpy of solution in the bulk, in 14 cases (H), rev-vdW-DF2 was off by a mean 0.11 eV (24% of their mean size), and by 21% in the changes between them, which met our mark. The first figure is 42% in RPBE, 52% in BEEF-vdW and 23% in r²SCAN+rVV10. For the face's state against the deepest, beside the enthalpy of segregation, in 15 cases (C, S, Si and H), rev-vdW-DF2 was off by a mean 0.29 eV (23% of their mean size), and by 56% in the changes between them, which missed our mark. The first figure is 25% in RPBE, 25% in BEEF-vdW and 30% in r²SCAN+rVV10. Those on a lattice site were off by 0.70 eV (50%) and 0.75 eV (79%), against measurements that we had marked beforehand as weak."], "members": [{"member": "H", "note": "At 0.1 Å the guest lies 2.1 Å off the site, at the side of the vacancy, whose own cost these energies include. At 4.6 Å the guest lies 1.4 Å off the site, at the side of the vacancy, whose own cost these energies include.", "rev-vdW-DF2": -2.87, "RPBE": -2.77, "BEEF-vdW": -3.04, "r²SCAN+rVV10": -3.09}, {"member": "B", "note": "At 0.1 Å the guest lies 0.9 Å off the site, beside or over the vacancy, rather than in it. At 4.6 Å the guest lies 1.3 Å off the site, beside or over the vacancy, rather than in it. The state at 2.3 Å isn't the lowest that was found. A structure with the guest over 2.4 Å from the site lies 0.45 eV lower, in rev-vdW-DF2 on the structures' mesh, and such structures weren't sought for themselves. The state at 4.6 Å isn't the lowest that was found. A structure with the guest over 2.4 Å from the site lies 0.50 eV lower, in rev-vdW-DF2 on the structures' mesh, and such structures weren't sought for themselves.", "rev-vdW-DF2": -2.83, "RPBE": -2.72, "BEEF-vdW": -2.9, "r²SCAN+rVV10": -3.09}, {"member": "N", "note": "At 0.1 Å the guest lies 1.4 Å off the site, beside or over the vacancy, rather than in it. At 4.6 Å the guest lies 1.3 Å off the site, beside or over the vacancy, rather than in it. The state at 0.1 Å isn't the lowest that was found. A structure with the guest over 2.4 Å from the site lies 1.36 eV lower, in rev-vdW-DF2 on the structures' mesh, and such structures weren't sought for themselves. The state at 2.3 Å isn't the lowest that was found. A structure with the guest over 2.4 Å from the site lies 1.27 eV lower, in rev-vdW-DF2 on the structures' mesh, and such structures weren't sought for themselves.", "rev-vdW-DF2": -2.84, "RPBE": -2.81, "BEEF-vdW": -2.97, "r²SCAN+rVV10": -3.01}, {"member": "Mg", "rev-vdW-DF2": -2.53, "RPBE": -2.41, "BEEF-vdW": -2.51, "r²SCAN+rVV10": -2.71}, {"member": "Al", "rev-vdW-DF2": -2.48, "RPBE": -2.37, "BEEF-vdW": -2.44, "r²SCAN+rVV10": -2.64}, {"member": "Si", "note": "The state at 2.3 Å isn't the lowest that was found. A structure with one of the film's atoms moved by over 1.5 Å lies 0.15 eV lower, in rev-vdW-DF2 on the structures' mesh, and such structures weren't sought for themselves.", "rev-vdW-DF2": -2.94, "RPBE": -2.87, "BEEF-vdW": -2.96, "r²SCAN+rVV10": -3.21}, {"member": "P", "note": "At 0.1 Å the guest lies 1.7 Å off the site, beside or over the vacancy, rather than in it. At 4.6 Å the guest lies 0.8 Å off the site, beside or over the vacancy, rather than in it. The state at 0.1 Å isn't the lowest that was found. A structure with the guest over 2.4 Å from the site lies 0.78 eV lower, in rev-vdW-DF2 on the structures' mesh, and such structures weren't sought for themselves. The state at 2.3 Å isn't the lowest that was found. A structure with one of the film's atoms moved by over 1.5 Å lies 0.37 eV lower, in rev-vdW-DF2 on the structures' mesh, and such structures weren't sought for themselves.", "rev-vdW-DF2": -3.42, "RPBE": -3.45, "BEEF-vdW": -3.55, "r²SCAN+rVV10": -3.89}, {"member": "S", "note": "At 0.1 Å the guest lies 1.8 Å off the site, beside or over the vacancy, rather than in it. At 4.6 Å the guest lies 0.9 Å off the site, beside or over the vacancy, rather than in it. The state at 0.1 Å isn't the lowest that was found. A structure with the guest over 2.4 Å from the site lies 1.12 eV lower, in rev-vdW-DF2 on the structures' mesh, and such structures weren't sought for themselves.", "rev-vdW-DF2": -4.41, "RPBE": -4.52, "BEEF-vdW": -4.64, "r²SCAN+rVV10": -4.98}, {"member": "Ti", "rev-vdW-DF2": -0.74, "RPBE": -0.74, "BEEF-vdW": -0.76, "r²SCAN+rVV10": -0.87}, {"member": "Ni", "rev-vdW-DF2": -2.75, "RPBE": -2.61, "BEEF-vdW": -2.71, "r²SCAN+rVV10": -3.0}, {"member": "Cu", "rev-vdW-DF2": -2.73, "RPBE": -2.61, "BEEF-vdW": -2.72, "r²SCAN+rVV10": -2.99}, {"member": "Zn", "rev-vdW-DF2": -2.82, "RPBE": -2.71, "BEEF-vdW": -2.83, "r²SCAN+rVV10": -3.03}, {"member": "Ga", "rev-vdW-DF2": -3.04, "RPBE": -2.96, "BEEF-vdW": -3.07, "r²SCAN+rVV10": -3.2}, {"member": "Ge", "note": "The state at 2.3 Å isn't the lowest that was found. A structure with one of the film's atoms moved by over 1.5 Å lies 0.06 eV lower, in rev-vdW-DF2 on the structures' mesh, and such structures weren't sought for themselves.", "rev-vdW-DF2": -3.33, "RPBE": -3.27, "BEEF-vdW": -3.39, "r²SCAN+rVV10": -3.56}, {"member": "As", "note": "At 0.1 Å the guest lies 1.8 Å off the site, beside or over the vacancy, rather than in it. The state at 0.1 Å isn't the lowest that was found. A structure with the guest over 2.4 Å from the site lies 0.60 eV lower, in rev-vdW-DF2 on the structures' mesh, and such structures weren't sought for themselves. The state at 2.3 Å isn't the lowest that was found. A structure with one of the film's atoms moved by over 1.5 Å lies 0.21 eV lower, in rev-vdW-DF2 on the structures' mesh, and such structures weren't sought for themselves.", "rev-vdW-DF2": -3.94, "RPBE": -3.98, "BEEF-vdW": -4.1, "r²SCAN+rVV10": -4.48}, {"member": "Zr", "rev-vdW-DF2": -1.55, "RPBE": -1.58, "BEEF-vdW": -1.61, "r²SCAN+rVV10": -1.84}, {"member": "Nb", "rev-vdW-DF2": -0.3, "RPBE": -0.31, "BEEF-vdW": -0.32, "r²SCAN+rVV10": -0.39}, {"member": "Ru", "rev-vdW-DF2": -1.45, "RPBE": -1.43, "BEEF-vdW": -1.45, "r²SCAN+rVV10": -1.58}, {"member": "Pd", "rev-vdW-DF2": -2.94, "RPBE": -2.86, "BEEF-vdW": -2.92, "r²SCAN+rVV10": -3.23}, {"member": "In", "note": "At 0.1 Å the guest lies 1.2 Å off the site, beside or over the vacancy, rather than in it.", "rev-vdW-DF2": -3.65, "RPBE": -3.66, "BEEF-vdW": -3.76, "r²SCAN+rVV10": -3.71}, {"member": "Sn", "note": "At 0.1 Å the guest lies 2.0 Å off the site, beside or over the vacancy, rather than in it.", "rev-vdW-DF2": -4.2, "RPBE": -4.17, "BEEF-vdW": -4.33, "r²SCAN+rVV10": -4.39}, {"member": "I", "note": "At 0.1 Å the guest lies 2.0 Å off the site, beside or over the vacancy, rather than in it. The state at 0.1 Å isn't the lowest that was found. A structure with the guest over 2.4 Å from the site lies 0.31 eV lower, in rev-vdW-DF2 on the structures' mesh, and such structures weren't sought for themselves. The state at 2.3 Å has one of the film's atoms 1.4 Å off its site, so its energy includes that rearrangement. The state at 2.3 Å isn't the lowest that was found. A structure with one of the film's atoms moved by over 1.5 Å lies 1.95 eV lower, in rev-vdW-DF2 on the structures' mesh, and such structures weren't sought for themselves.", "rev-vdW-DF2": -7.48, "RPBE": -7.56, "BEEF-vdW": -7.76, "r²SCAN+rVV10": -8.35}, {"member": "Hf", "rev-vdW-DF2": -1.17, "RPBE": -1.21, "BEEF-vdW": -1.21, "r²SCAN+rVV10": -1.34}, {"member": "Ta", "rev-vdW-DF2": -0.1, "RPBE": -0.11, "BEEF-vdW": -0.1, "r²SCAN+rVV10": -0.16}, {"member": "W", "rev-vdW-DF2": 0.19, "RPBE": 0.19, "BEEF-vdW": 0.21, "r²SCAN+rVV10": 0.21}, {"member": "Pt", "rev-vdW-DF2": -3.11, "RPBE": -3.07, "BEEF-vdW": -3.12, "r²SCAN+rVV10": -3.46}], "agreement": {"margin": 0.05, "all methods": {"on_each_member's_sign": {"agree": 26, "disagree": 0}, "on_each_pair's_order": {"agree": 301, "disagree": 5, "too_close_to_tell": 19}}, "RPBE against rev-vdW-DF2": {"on_each_member's_sign": {"agree": 26, "disagree": 0}, "on_each_pair's_order": {"agree": 315, "disagree": 0, "too_close_to_tell": 10}, "mean_difference": 0.0331, "mean_absolute_difference_as_percent_of_the_mean_size": 2.3, "mean_absolute_difference_in_changes_between_members_as_percent_of_their_mean_size": 4.7}, "BEEF-vdW against rev-vdW-DF2": {"on_each_member's_sign": {"agree": 26, "disagree": 0}, "on_each_pair's_order": {"agree": 309, "disagree": 2, "too_close_to_tell": 14}, "mean_difference": -0.0588, "mean_absolute_difference_as_percent_of_the_mean_size": 2.6, "mean_absolute_difference_in_changes_between_members_as_percent_of_their_mean_size": 5.6}, "r²SCAN+rVV10 against rev-vdW-DF2": {"on_each_member's_sign": {"agree": 26, "disagree": 0}, "on_each_pair's_order": {"agree": 308, "disagree": 2, "too_close_to_tell": 15}, "mean_difference": -0.252, "mean_absolute_difference_as_percent_of_the_mean_size": 9.5, "mean_absolute_difference_in_changes_between_members_as_percent_of_their_mean_size": 11.5}}}]}